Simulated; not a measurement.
{"formula": "WSi2", "space_group": "I4/mmm", "property": "relaxed structure and ground state", "method": {"name": "optB88-vdW", "program": "VASP 6.6.1", "in_general": "The crystal is relaxed with density functional theory in VASP, a plane-wave PAW code, using optB88-vdW, a nonlocal van der Waals functional, with spin. DFT starts from a learned potential's guess (PET-MAD or PET-OMat) where that lies near the starting structure, and from the starting structure too where the guess goes far. A few collinear magnetic orders are tried wherever a moment survives, and the relaxation keeps the starting symmetry unless such an order lowers it. All this is at 0 K, for perfectly ordered crystals, without zero-point energy, spin–orbit coupling or a Hubbard U. VASP gives the energies, forces and stresses, and our own optimiser moves the atoms and the cell, with the stress corrected for the finite cutoff."}, "structure": {"cell": {"a": 3.243, "c": 7.882}, "sites": [["W", "2a", 0, 0, 0], ["Si", "4e", 0, 0, 0.3353]], "relaxed_in": "optB88-vdW", "starting_structure": "a measured one from the Crystallography Open Database", "before_relaxation": {"space_group": "I4/mmm", "cell": {"a": 3.214, "c": 7.83}, "sites": [["W", "2a", 0, 0, 0], ["Si", "4e", 0, 0, 0.3347]]}}, "values": {"volume_Å3_per_atom": 13.82, "density_g_per_cm3": 9.62, "formation_energy_eV_per_atom": -0.185, "band_gap_eV": 0.0, "magnetic_order": "none"}, "measured": ["Measured at an unlisted temperature: a = 3.214 Å and c = 7.830 Å (Materials Research Society Symposia Proceedings 646 N4.3.1, 2001; COD 1532195). The relaxed volume is 2.5% larger. In the measured cell, the relaxed fractional coordinates put every atom within 0.01 Å of its measured place."], "notes_on_the_results": {"notes": ["Relaxed WSi₂: space group I4/mmm, 3 atoms in the primitive cell, 13.82 Å³ per atom, 9.62 g/cm³", "Neighbours: W has 10 Si at 2.64 Å and 4 W at 3.24 Å. Si has 5 Si (1 at 2.60 and 4 at 2.66 Å) and 5 W at 2.64 Å.", "Formation energy: −0.185 eV per atom, from bcc W (space group Im-3m) and Si (space group Fd-3m).", "Magnetism: no moments. No lower state came from starting with parallel spins.", "Band gap (optB88-vdW): none, so it is a metal. Its electrons could fill whole bands, but these overlap the next by at least 1.16 eV. The density of states at the Fermi level, averaged over about 0.1 eV, is 0.07 per eV per atom."]}, "run_times": {"this_calculation": ["VASP, optB88-vdW single point, 3 runs (3 atoms, light settings): from 15 s (128 k-points, spin-polarised) to 19 s (576 k-points, spin-polarised) on 16 vCPUs, summing to 50 s.", "The learned potential PET-OMat, finite-difference Hessian to precondition DFT's relaxation, 2 runs (3 atoms): 12 to 13 s each on 4 vCPUs (AMD EPYC).", "VASP, optB88-vdW relaxation, 2 runs (3 atoms, 3 steps): 44 s (512 k-points) and 1.8 min (3,087 k-points) on 16 vCPUs.", "VASP, optB88-vdW single point with band energies (3 atoms, 1,125 k-points, bands at 284 k-points): 32 s on 16 vCPUs (AMD EPYC).", "Together these used 64 vCPU-minutes."]}}